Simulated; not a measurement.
{"formula": "YMgZn", "space_group": "P6_3/mmc", "property": "Bader charges", "method": {"name": "r²SCAN, with Bader's analysis of the density", "program": "our DFT code", "known_error": "In our tests on over 100 crystals, our DFT code's and VASP's mean charges of an element differed by 0.01 e in the median, and by about 0.3 e at most, in perchlorates, where our DFT code's match a calculation with all the electrons."}, "notes": ["A Bader charge is not an oxidation state: in a salt it's usually smaller, and in an alloy it also counts how the atoms share the space.", "Our own script averages the atoms' charges, and gives any maximum of the density on a bond between two like atoms of a non-metal or metalloid to those atoms.", "Electrons between the atoms, as in an electride, count as an atom's unless the density has a maximum there."], "values": {"mean_charges_e": {"Y": 1.41, "Mg": 1.03, "Zn": -2.44}, "mean_basin_volumes_Å3": {"Y": 18.3, "Mg": 11.3, "Zn": 37.2}}, "structure": {"cell": {"a": 5.021, "c": 6.117}, "sites": [["Y", "2c", "1/3", "2/3", 0.25], ["Mg", "2a", 0, 0, 0], ["Zn", "2d", "1/3", "2/3", 0.75]], "relaxed_in": "r²SCAN", "starting_structure": "a calculated one from the Open Quantum Materials Database"}, "ground_state": {"method": "r²SCAN", "program": "our DFT code", "energy_above_hull_meV_per_atom": 21, "magnetic_order": "none"}, "notes_on_the_results": {"notes": ["The remaining notes are on the crystal's structure and ground state.", "The crystal lies 21 meV per atom above another structure of this formula, one from the Materials Project in space group P-62m."]}, "run_times": {"this_property": ["Our DFT code, r²SCAN single point with Bader charges (6 atoms, 800 k-points): 9 s on 4 vCPUs (AMD EPYC)."]}}